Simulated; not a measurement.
{"film": "amorphous InGaZnO₄", "defect": "one added H", "method": "Plane-wave PAW DFT in VASP 6.6.1, with the potentials In_d, Ga_d_GW, Zn, O and H, at 450 eV, in a periodic amorphous cell of about 72 metal atoms, made self-consistent at the one k-point (¼, ¼, ¼). Each run begins with a rough one in PBEsol, which in a charged cell gives a BRMIX warning, as it starts from neutral atoms. Every run is a single point at a structure that r²SCAN relaxed in our DFT code, in a cell that a learned potential had quenched. A defect's structure is a minimum from a search about one site. It needn't be the lowest there, nor its charge the stable one. The cell has one defect for about 100 O, and a uniform background cancels any charge. Its O are matched to the perfect film's by the least movement, which also names any vacant site, and a distance from the defect is from the nearest of that site and its H. r²SCAN and LAK are meta-GGAs, and HSE06 is a screened hybrid. A shift is a core electron's binding energy, as XPS sees it, less its element's mean in the perfect cell. An initial-state shift has no hole, and is that of the depth of r²SCAN's 1s level, for the metals too. A shift with the hole comes from the cost in total energy of taking an electron from one atom's O 1s, In 3d, Ga 2p or Zn 2p shell and out of the cell, while the valence electrons relax, without spin, and the atoms and the other core electrons are held. That cost less the 1s level's depth is set against its mean over eight O, or two atoms of that metal, drawn at random from the perfect cell, and the difference is added to the initial-state shift. A defect's cell is aligned with the perfect one on the levels of the half of the atoms that lie furthest from the defect. The atoms described are any hydroxyl's O, the nearest metal to any H on metal and, where electrons are trapped, the nearby metal or pair of metals whose spheres gain most s electrons in r²SCAN. Beside an H, those must also match the metals that hold the electrons in our DFT code. If that leaves no O or no metal, the most changed one is added, which is that within 4 Å whose 1s level the defect moves most, up or down. In, Ga and Zn count as bonded to O within 2.65, 2.35 and 2.5 Å, and to H within 2.45, 2.2 and 2.25, and H to O within 1.3.", "film's_making": "The film is modelled by 8 cubic, periodic and stoichiometric cells of 168 atoms, with no surface and no hydrogen of their own. A learned potential cooled each from a melt, at 10 K/ps from 1,900 to 700 K, at no pressure. r²SCAN relaxed the cells to zero pressure, though a cube keeps a shear stress of about 1 GPa, and aged them: it put a vacancy (neutral, and +2) or a proton at each O, or a hydride beside each metal atom, relaxed, undid that and relaxed again, and kept any form that was over 0.04 eV lower with no O–O or metal–metal bond. A wider search can still find lower ones. A sputtered or ALD film isn't made so, and its structure may differ.", "known_errors": "An initial-state shift can have the wrong sign beside a defect: in our first 450 or so defects, r²SCAN's hole added 0.4 to 1.0 eV at a hydroxyl, and took 0.3 to 1.0 eV from a metal with trapped electrons, 0.2 ± 0.1 from a hydride's metal and 0.1 ± 0.2 from an O beside a vacancy. Beside a charged defect that was alone, with no free carriers, the shifts would be roughly 0.2 eV higher for each positive charge and lower for each negative one, which can be 100% of them, and that isn't added. The few drawn atoms leave the zero of the shifts with a hole unsure by about 0.04 eV, or 8% of a shift of 0.5 eV. In five defects' cells, a cutoff of 600 eV or four k-points moved r²SCAN's shifts by at most 0.01 eV, or 2% of their mean size. Between gases, such shifts were within about 5% of those of PySCF with all electrons, though each metal had only two or three gases. No larger cell was tried, and no second code has repeated a film.", "lab_check": "Against hydroxyls' measured O 1s shifts in eight crystalline hydroxides and oxyhydroxides, r²SCAN's were 14% (0.16 eV) off on average, mostly too small, which passes our bar of 25%. LAK's and HSE06's were 12% off. In amorphous InGaZnO₄, ZnGa₂O₄ and ZnAl₂O₄, seven separations of O 1s from a metal's line, less the same in that metal's own oxide, were 92% (0.23 eV) off in r²SCAN, which misses that bar, though the sources themselves scatter by 0.1 to 0.3 eV. The shifts of metal–metal bonds in GaSe and InSe had the right sign and were 33% too small, but are too few for a test. No shift at a vacancy or a hydride was checked.", "series": "XPS shifts: added H atoms in amorphous InGaZnO₄", "cell": {"name": "cell 7, site 140", "atoms_with_no_defect": "In24 Ga24 Zn24 O96", "side_Å": 12.85, "film's_density_g/cm³": 5.84}, "charge": "−1", "hydrogen_is": "a hydroxyl", "atoms_within_4_Å_of_the_defect_or_described_below,_by_their_numbers_in_this_cell,_xyz_in_Å": "H 168: 0.00 0.00 0.00; O 167: 0.30 -0.58 0.74; O 142: -0.41 0.52 -1.75; Ga 27: -0.76 -0.24 2.29; In 9: 0.48 -2.54 -0.34; O 159: -1.57 -2.02 -0.97; Zn 61: 1.29 -0.05 -2.43; Ga 32: -2.02 -0.45 -1.81; O 140: -2.42 0.27 1.79; O 76: -1.48 2.75 -0.14; In 0: -0.28 2.65 -1.87; O 87: 3.03 0.11 -1.39; O 96: 1.62 -2.06 -2.08; O 102: 0.42 0.74 3.31; O 75: 2.55 1.56 1.86; In 1: 2.35 -0.68 2.58; Ga 45: 0.94 2.50 2.45; O 137: 1.79 2.76 -1.60; In 13: -3.21 1.74 0.45; O 72: -3.47 0.54 -1.23; Zn 49: 2.61 2.73 0.21; O 158: -0.10 -3.62 1.37; O 103: 2.56 -2.90 0.68; O 144: -1.30 -1.71 3.35", "about_this_form": ["A wider search in r²SCAN has since found a lower form at this site and charge.", "In r²SCAN this form's highest filled level lies over the conduction edge or within 0.3 eV of it, so in a larger cell the band may take its electrons.", "Its H is bonded as at charge +1, and metals nearby trap the two further electrons. Except in Ga-rich films with no In, such forms nearly always lie over their site's form at +1 in HSE06, even with the Fermi level at the conduction edge."], "atoms": [{"line": "O 1s of atom 167", "is": "a hydroxyl's O", "neighbours_(and_how_many_O_each_metal_has)": "Ga at 1.90 Å (4 O), In at 2.25 Å (6 O); H at 0.988 Å", "from_the_defect_Å": 0.99, "in_the_perfect_film": "Ga at 1.85 Å (4 O), In at 2.11 Å (5 O), In at 2.13 Å (5 O)", "moved_from_there_Å": 0.54, "initial-state_shift_in_r²SCAN_eV": 0.88, "of_which_the_change_from_the_perfect_film_eV": 0.77, "shift_with_the_hole_eV": {"r²SCAN": 1.4, "LAK": 1.52, "HSE06": 1.41}}, {"line": "In 3d of atom 1", "is": "a metal with a share of the trapped electrons", "neighbours": "O at 2.32, 2.37 and 2.51 Å; nearest metal Zn at 3.05 Å", "from_the_defect_Å": 3.56, "in_the_perfect_film": "O at 2.11, 2.16, 2.17, 2.19 and 2.30 Å; nearest metal Zn at 3.09 Å", "moved_from_there_Å": 1.33, "s_electrons_gained_in_r²SCAN": 0.41, "initial-state_shift_in_r²SCAN_eV": 0.28, "of_which_the_change_from_the_perfect_film_eV": -0.37, "shift_with_the_hole_eV": {"r²SCAN": -0.31, "LAK": -0.24, "HSE06": -0.4}}], "other_atoms_within_4_Å": {"columns": "the atom (and its neighbours), its distance from the defect in Å, its initial-state shift in r²SCAN, and the change in that from the perfect film, in eV", "rows": ["O 142 (InGaZn) 1.87 0.15 0.27", "Ga 27 (4 O) 2.42 0.37 0.40", "In 9 (6 O, was 5 O) 2.61 0.12 -0.11", "O 159 (InGaZn) 2.74 -0.46 -0.22", "Zn 61 (4 O) 2.75 0.01 -0.10", "Ga 32 (4 O) 2.75 -0.19 0.26", "O 140 (In2Ga) 3.02 -0.32 0.02", "O 76 (In3) 3.12 -0.49 0.03", "In 0 (5 O) 3.25 -0.07 -0.08", "O 87 (InGaZn, was In2Ga) 3.33 0.02 -0.24", "O 96 (In3Zn) 3.35 0.06 -0.21", "O 102 (In2Ga2, was InGa2) 3.42 0.34 0.34", "O 75 (InGaZn2) 3.52 0.12 -0.38", "Ga 45 (5 O) 3.63 -0.07 -0.11", "O 137 (In2Zn, was In2GaZn) 3.66 -0.29 -0.28", "In 13 (5 O, was 4 O) 3.68 -0.09 0.05", "O 72 (InGaZn) 3.72 -0.40 0.14", "Zn 49 (4 O) 3.78 0.12 -0.15", "O 158 (In2GaZn) 3.87 0.29 -0.16", "O 103 (In2Ga) 3.93 -0.09 -0.51", "O 144 (InGa2Zn) 3.98 0.57 0.02"]}, "initial-state_shifts_in_r²SCAN_of_the_cell's_95_O_other_than_a_hydroxyl's": {"mean_change_from_the_perfect_film_of_the_13_within_4_Å_eV": -0.09, "greatest_eV": {"here": 0.77, "at_the_same_sites_in_the_perfect_film": 0.81}, "number_over_+0.8_eV": {"here": 0, "at_the_same_sites_in_the_perfect_film": 1}}, "rough_addition_to_the_shifts_beside_the_defect_if_it_were_alone,_with_no_background_or_free_carriers,_as_a_point_charge_in_the_film's_calculated_static_permittivity_eV": -0.2, "mean_seconds_for_one_hole_on_16_vCPUs,_with_the_last_two_starting_from_r²SCAN's_orbitals": {"the start in PBEsol": 304, "r²SCAN": 512, "LAK": 605, "HSE06": 3023}, "run_times": ["r²SCAN ground state, with core levels and field gradients, in VASP, 2 runs (168 to 169 atoms): 541 to 829 s each on 16 vCPUs (AMD EPYC).", "single points with a core hole in r²SCAN, then LAK, then HSE06, in VASP, 2 runs (169 atoms): 4,288 to 4,602 s each on 16 vCPUs (AMD EPYC).", "LAK ground state, with core levels and field gradients, in VASP (169 atoms): 1,125 s on 16 vCPUs (AMD EPYC).", "HSE06 ground state, with core levels and field gradients, in VASP (169 atoms): 3,065 s on 16 vCPUs (Intel Xeon)."]}